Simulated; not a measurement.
{"formula": "C10H26O6P2Sn", "space_group": "P-1", "property": "orbital make-up of the electronic states", "method": {"name": "r²SCAN+rVV10, with Löwdin's projections of the states", "program": "our DFT code", "known_error": "In our tests on 61 crystals, our DFT code and VASP agreed within 0.05 eV on a centre and 1 point on a share nine times in ten, but another choice of orbitals often changes a share by 10 to 60% of itself, and typically moves a centre by 0.1 eV, or by 0.3 for an early metal's d and 0.7 for a metal's p."}, "notes": ["Our DFT code projects the states on free atoms' orbitals, made orthogonal by Löwdin's method, and our own script averages over energy, so counts and shares are approximate.", "A shell's centre is the mean energy of the middle 80% of its filled states, over all its element's atoms, and its marks are the means around their 10% and 90% points. Its count includes its share of the bonds, so a formally empty shell has one too.", "What a shell has below the lowest energy that is counted, as in the 2s bands of N, O and F, is left out, so its count can be short.", "Energies are from the valence-band top, and states are counted down to −12 eV, or −17 for Sn 5s. A shell may have gaps between its marks, so its centre is a mean and needn't be a level. Weight in a distant band can pull a mark far out, and the centre too.", "The shares of the highest filled and the lowest empty state are means over any states that are degenerate with them. Those within 0.3 eV can differ, since a flatter band nearby can outweigh that state.", "The rest of the states lies in shells that aren't named, such as most elements' outer s, or in no orbital, as between the atoms.", "These states are calculated without spin–orbit coupling, which would split Sn 5p.", "The remaining notes are on the crystal's structure and ground state.", "The gap in r²SCAN+rVV10 is typically 20 to 30% too narrow, by our tests."], "structure": {"cell": {"a": 5.099, "b": 7.532, "c": 11.158, "alpha": 85.82, "beta": 81.85, "gamma": 72.85}, "sites": [["Sn", "1a", 0, 0, 0], ["H", "2i", 0.0643, 0.287, 0.8661], ["H", "2i", 0.0689, 0.3851, 0.6545], ["H", "2i", 0.1474, 0.7504, 0.4943], ["H", "2i", 0.1542, 0.8665, 0.2731], ["H", "2i", 0.1652, 0.9663, 0.6951], ["H", "2i", 0.1333, 0.3265, 0.4344], ["H", "2i", 0.1768, 0.088, 0.4644], ["H", "2i", 0.1887, 0.4576, 0.0462], ["H", "2i", 0.2399, 0.619, 0.7741], ["H", "2i", 0.3722, 0.1031, 0.8416], ["H", "2i", 0.3841, 0.2146, 0.6171], ["H", "2i", 0.5101, 0.5071, 0.6608], ["H", "2i", 0.4891, 0.5809, 0.1865], ["C", "2i", 0.0696, 0.1106, 0.7215], ["C", "2i", 0.0764, 0.226, 0.5005], ["C", "2i", 0.1475, 0.1402, 0.8435], ["C", "2i", 0.1588, 0.242, 0.6242], ["C", "2i", 0.4594, 0.5446, 0.7555], ["P", "2i", 0.3473, 0.2892, 0.094], ["O", "2i", 0.1869, 0.1488, 0.1113], ["O", "2i", 0.3778, 0.7588, 0.9855], ["O", "2i", 0.377, 0.3349, 0.2269]], "relaxed_in": "r²SCAN+rVV10", "starting_structure": "a measured one from the Crystallography Open Database"}, "values": {"filled_shells": {"Sn 5s": {"electrons_per_atom": 1.0, "centre_eV": -5.39, "lower_mark_eV": -10.3, "upper_mark_eV": -0.1}, "Sn 5p": {"electrons_per_atom": 1.2, "centre_eV": -3.62, "lower_mark_eV": -8.1, "upper_mark_eV": -0.1}, "H 1s": {"electrons_per_atom": 0.7, "centre_eV": -3.91, "lower_mark_eV": -8.8, "upper_mark_eV": -1.3}, "C 2p": {"electrons_per_atom": 3.2, "centre_eV": -3.52, "lower_mark_eV": -6.9, "upper_mark_eV": -1.0}, "P 3p": {"electrons_per_atom": 1.5, "centre_eV": -5.6, "lower_mark_eV": -7.8, "upper_mark_eV": -2.8}, "O 2p": {"electrons_per_atom": 4.8, "centre_eV": -3.05, "lower_mark_eV": -6.7, "upper_mark_eV": -1.0}}, "shares_within_0.3_eV_of_the_valence_band_top_percent": {"C 2p": 51, "O 2p": 22, "H 1s": 8, "Sn 5p": 7, "Sn 5s": 5, "P 3p": 1, "the rest": 5}, "shares_within_0.3_eV_of_the_conduction_band_bottom_percent": {"C 2p": 25, "Sn 5s": 21, "H 1s": 15, "P 3p": 7, "O 2p": 2, "the rest": 30}, "shares_of_the_highest_filled_state_percent": {"C 2p": 40, "O 2p": 36, "Sn 5s": 10, "H 1s": 7, "the rest": 6}, "shares_of_the_lowest_empty_state_percent": {"C 2p": 28, "Sn 5s": 25, "P 3p": 12, "H 1s": 6, "O 2p": 1, "the rest": 28}}, "ground_state": {"method": "r²SCAN+rVV10", "program": "our DFT code", "energy_above_hull_meV_per_atom": 101, "magnetic_order": "none"}, "run_times": {"this_property": ["Our DFT code, r²SCAN+rVV10 single point with density of states (45 atoms, 60 k-points, 480-point k-mesh for the density of states): 2.1 min on 16 vCPUs (AMD EPYC)."]}}